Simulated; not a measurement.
{"formula": "Y3Ir2Si2", "space_group": "Pbcm", "property": "Mössbauer parameters", "of": {"nucleus": "193Ir"}, "method": {"name": "r²SCAN", "program": "dft", "known_error": "These runs use the DFT code's usual PAW data, as the ground state did."}, "notes": ["The hyperfine field rests on the calculated magnetic order, leaves out its orbital and dipolar parts, which can be as large, and isn't given as a value. It has hardly been tested at this nucleus, and may be several times off.", "Spin–orbit coupling is left out, which can move the gradients at and beside Ir. In our tests it moved some heavy elements' by next to nothing, and Bi's in Bi₂Se₃ by over half.", "The gradients are those of the magnetic state, whose order, uneven filling of the orbitals or slight distortion can give a site a gradient or an asymmetry that the structure's symmetry forbids."], "caution": "The crystal's structure or ground state is in some doubt; see the notes after the results.", "values": {"sites": {"Ir": {"isomer_shift_mm_per_s": 1.06, "quadrupole_splitting_mm_per_s": 5.33, "Vzz_1e21_V_per_m2": 34.4, "asymmetry": 0.17, "Vzz_axis": "at 87° to its shortest bond (to Si)", "contact_hyperfine_field_T": null}}}, "structure": {"cell": {"a": 5.694, "b": 7.75, "c": 13.014}, "sites": [["Y", "4d", 0.1176, 0.2483, 0.25], ["Y", "8e", 0.3644, 0.6085, 0.605], ["Ir", "8e", 0.1505, 0.5221, 0.0884], ["Si", "4c", 0.0837, 0.25, 0], ["Si", "4d", 0.3564, 0.5996, 0.25]], "relaxed_in": "r²SCAN", "starting_structure": "a calculated one from the Alexandria database"}, "ground_state": {"method": "r²SCAN", "program": "dft", "energy_above_hull_meV_per_atom": 16, "magnetic_order": "ferromagnetic", "kind_of_order_is_decided_in_this_method": false}, "notes_on_the_results": {"notes": ["The parameters are for atoms at rest. Velocities are for the γ ray of 73 keV. The splitting has the sign of eQVzz, for the ground level's tabulated quadrupole moment Q of +751 mb (Stone, IAEA, INDC(NDS)-0833, 2021).", "At Ir the calculation gives a contact hyperfine field of −2.7 T, counted as positive along the crystal's net spin moment.", "By Löwdin's projections in the DFT code, Ir's d orbitals hold 8.12 electrons, and dxy + dx²−y² − (dxz + dyz)/2 − dz² is −0.16, with z along the axis of Vzz. These counts move charge from anions to cations, so they compare only between sites with like neighbours, and to about 0.03 electron. A positive imbalance makes Vzz more positive, but uneven p orbitals, which aren't counted, often outweigh it.", "The isomer shift is against Ir metal, from the density at the nucleus by a straight line that is fitted to the measured shifts of 7 sites. So few sites make the known error itself unsure, and five of them are complex ions, which we calculated in salts of our own choice.", "The remaining notes are on the crystal's structure and ground state.", "The crystal lies 16 meV per atom above another structure of this formula, one built by analogy with a form of Sm₃Ir₂Si₂, in space group Cmcm.", "The magnetic order is undecided, since a rougher run with opposed spins, which are slight within the atomic spheres, ended near or below parallel spins and wasn't followed up. DFT often gives a metal weak moments that the real one lacks, so this one's may not be real."]}, "run_times": {"this_property": ["r²SCAN single point with electric field gradients (28 atoms, 180 k-points, spin-polarised): 3.6 min on 16 vCPUs (Intel Xeon).", "r²SCAN single point with electric field gradients on a coarser k-mesh as a check (28 atoms, 108 k-points, spin-polarised): 93 s on 16 vCPUs (Intel Xeon).", "r²SCAN single point (28 atoms, 150 k-points, spin-polarised): 1.9 min on 16 vCPUs (Intel Xeon).", "Together these used 1.9 vCPU-hours."]}}